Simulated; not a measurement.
{"formula": "TbCu4Ag", "space_group": "F-43m", "property": "Bader charges", "method": {"name": "r²SCAN, with Bader's analysis of the density", "program": "our DFT code", "known_error": "In our tests on ten compounds of lanthanides with 4f in the core, our DFT code's charge on the lanthanide was 0.03 to 0.08 e higher than VASP's, and no other element's differed by more."}, "notes": ["A Bader charge is not an oxidation state: in a salt it's usually smaller, and in an alloy it also counts how the atoms share the space.", "Our own script averages the atoms' charges, and gives any maximum of the density on a bond between two like atoms of a non-metal or metalloid to those atoms.", "Electrons between the atoms, as in an electride, count as an atom's unless the density has a maximum there.", "The remaining notes are on the crystal's structure and ground state.", "Tb is calculated as trivalent, with its 4f electrons held in the core, so their moment and levels are left out. Its PAW file is pslibrary's, regenerated with an added f projector that was set by agreement with VASP."], "structure": {"cell": {"a": 7.083}, "sites": [["Tb", "4a", 0, 0, 0], ["Cu", "16e", 0.6238, 0.6238, 0.6238], ["Ag", "4c", 0.25, 0.25, 0.25]], "relaxed_in": "r²SCAN", "starting_structure": "a calculated one from the Materials Project"}, "values": {"mean_charges_e": {"Tb": 1.54, "Cu": -0.28, "Ag": -0.4}, "mean_basin_volumes_Å3": {"Tb": 15.5, "Cu": 13.6, "Ag": 18.8}}, "ground_state": {"method": "r²SCAN", "program": "our DFT code", "energy_above_hull_meV_per_atom": 0, "magnetic_order_without_4f_moments": "none"}, "run_times": {"this_property": ["Our DFT code, r²SCAN single point with Bader charges (6 atoms, 1,024 k-points): 14 s on 4 vCPUs (AMD EPYC)."]}}